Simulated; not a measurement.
{"formula": "Dy2O3", "space_group": "Ia-3", "property": "point defect", "of": {"defect": "interstitial Mo"}, "method": {"name": "HSE06 supercell at one k-point, with the atoms relaxed from where r²SCAN left them after a search in PBEsol, and corrected for its size, with r²SCAN's changes of energy in a larger supercell of 160 atoms", "program": "VASP 6.6.1, with our DFT code for the band gap and the permittivities, and pydefect 0.10.1 for the correction", "known_error": "Twelve levels of V to Ni in five semiconductors, none an oxide or halide, lay 0.2 eV too near the valence band on average and up to 0.75; those tests had no larger supercell, no relaxation in the hybrid and no 4d or 5d guest. This method failed a later check on impurities of many sorts, though it would have passed without the cases in Ge. It missed 11 of 52 measured levels, and we allowed at most a fifth. With each missed one put at a band edge, it was off by 17% of the gap on average, and a guess of mid-gap by 24%. That leaves out 54 more, which it hadn't settled or hadn't been run for. Of the 33 in hosts other than Ge it missed 2, and was off by 9%, against that guess's 24%."}, "notes": ["Each charge's spin was chosen at a k-point that splits degenerate levels, and in PBEsol unless another came close there, so a higher one may be the true one. Only its likeliest places were calculated, so a lower one may have been missed. Only the nearest neighbours are listed, so longer bonds may be left out.", "The remaining notes are on the crystal's structure and ground state.", "Dy is calculated as trivalent, with its 4f electrons held in the core, so their moment and levels are left out. Its PAW file is pslibrary's, regenerated with an added f projector that was set by agreement with VASP.", "The gap in r²SCAN is usually too narrow, but the 4f levels that are left out, above all Pr's and Tb's, can really lie inside a wide gap, and make the real one narrower still."], "caution": "Some of these results are doubtful; see the notes after them.", "values": {"host_band_gap_eV": 5.48, "stable_charges": [6, 5, 4, 3, 2, 1, 0], "further_charges_may_be_stable": true, "transition_levels": [{"charges": "+6/+5", "above_valence_band_eV": 0.39, "below_conduction_band_eV": 5.09}, {"charges": "+5/+4", "above_valence_band_eV": 1.1, "below_conduction_band_eV": 4.39}, {"charges": "+4/+3", "above_valence_band_eV": 1.29, "below_conduction_band_eV": 4.19}, {"charges": "+3/+2", "above_valence_band_eV": 2.86, "below_conduction_band_eV": 2.62}, {"charges": "+2/+1", "above_valence_band_eV": 3.18, "below_conduction_band_eV": 2.3}, {"charges": "+1/0", "above_valence_band_eV": 4.23, "below_conduction_band_eV": 1.25}], "capture_of_a_carrier": {"charge_before": 2, "captures": "hole", "zero_phonon_line_eV": 2.86, "relaxation_energy_eV": 0.96, "mean_phonon_energy_meV": 56, "huang_rhys_factor": 17.2, "classical_barrier_to_nonradiative_capture_eV": 0.94, "emission_peak_if_radiative_eV": 1.9, "emission_width_at_300_K_eV": 0.61}}, "structure": {"cell": {"a": 10.598}, "sites": [["Dy", "8a", 0, 0, 0], ["Dy", "24d", 0.2825, 0, 0.25], ["O", "48e", 0.0986, 0.141, 0.6295]], "relaxed_in": "r²SCAN", "starting_structure": "a calculated one from the Materials Project"}, "ground_state": {"method": "r²SCAN", "program": "our DFT code", "energy_above_hull_meV_per_atom": 0, "magnetic_order_without_4f_moments": "none"}, "notes_on_the_results": {"notes": ["Charges from +6 to 0 were calculated, in a supercell of 80 atoms whose images lie 10.6 Å apart. There, at one mean-value k-point, away from Γ, VASP relaxed 27 defect structures with PBEsol, and then, with r²SCAN, the best at each charge that the defect held. A relaxation stops, often at its first step in the second functional, once it is predicted to gain under 4 meV more in the first or 8 meV in the second, and that gain is counted. One that runs out of steps may have up to 50 meV left. The size correction (after Kumagai and Oba) uses a static permittivity of 12.8.", "VASP then relaxed the perfect cell and seven of the defect's structures in HSE06, on the same lattice. The perfect cell's atoms moved by up to 0.01 Å, which gained 0.01 eV, and the defect's structures were given the same moves beforehand. The valence-band top is the perfect cell's highest level, moved by r²SCAN's step from its k-point to the true top, and the gap of 5.5 eV is HSE06's by our DFT code. The 4f electrons of Dy are held in the core, so any band edge, level or trapping that they would bring is left out.", "With r²SCAN, VASP also relaxed the states that are stable or nearly so in a larger supercell, of 160 atoms whose images lie 15.0 Å apart, and corrected them likewise. That changed their energies by +0.41 eV at +6, +0.29 eV at +5, +0.08 eV at +4, +0.07 eV at +3, +0.01 eV at +2, −0.02 eV at +1 and −0.03 eV at 0. HSE06 wasn't run in that cell, and its energies at those charges are given the same changes. A still larger cell might move a level by up to as much again, either way.", "As the Fermi level rises through the gap, the defect's charge goes from +6 to +5, then +4, then +3, then +2, then +1, then 0. (+6/+5) lies 0.39 eV above the valence-band top and 5.09 eV below the conduction-band bottom. (+5/+4) lies 1.10 eV above the valence-band top and 4.39 eV below the conduction-band bottom. (+4/+3) lies 1.29 eV above the valence-band top and 4.19 eV below the conduction-band bottom. (+3/+2) lies 2.86 eV above the valence-band top and 2.62 eV below the conduction-band bottom. (+2/+1) lies 3.18 eV above the valence-band top and 2.30 eV below the conduction-band bottom. (+1/0) lies 4.23 eV above the valence-band top and 1.25 eV below the conduction-band bottom. No negative state was found to be stable in the gap.", "Counting from the valence-band top, the study from r²SCAN's energies, in the same gap, has (+6/+5) at 0.53 eV; (+5/+4) at 1.09 eV; (+4/+3) at 1.34 eV; (+3/+2) at 2.88 eV; (+2/+1) at 3.11 eV; (+1/0) at 4.15 eV.", "At a charge of +4, with two unpaired electrons and 77% of the atoms' spin on one Mo, it has 6 O at 1.94 to 2.27 Å. At a charge of +3, with three unpaired electrons and 85% of the atoms' spin on one Mo, it has 6 O at 2.12 Å. At a charge of +5, with one unpaired electron and 79% of the atoms' spin on one Mo, it has 6 O at 1.89 to 2.02 Å. At a charge of +2, with two unpaired electrons and 87% of the atoms' spin on one Mo, it has 6 O at 2.19 Å. At a charge of +6, it has 6 O at 1.91 Å.", "The defect's own relaxation in HSE06 gained 0.05 eV at +6, 0.04 eV at +5, 0.03 eV at +4, 0.01 eV at +3, 0.01 eV at +2, 0.01 eV at +1 and 0.01 eV at 0.", "At a charge of +2 the defect can capture a hole from the valence-band top, which frees 2.86 eV. The atoms then move, by 2.2 amu^½ Å in mass-weighted distance, and give 0.96 eV to phonons, so the emission peaks at 1.90 eV. Of that relaxation, 0.35 eV is the correction for the cell's size, mostly for the ions' polarisation beyond it. The motion and its forces are only those within the cell. By the forces that set off that motion, the phonons' mean energy is 56 meV, and so the Huang–Rhys factor is 17. That makes the band 0.54 eV wide at half its height in the cold, and 0.61 eV at 300 K. The two states' parabolas cross 0.94 eV up, which is the classical barrier to capture without light. Any error in HSE06's gap passes into these energies. Stiff modes rule the phonons' mean energy, so the Huang–Rhys factor is a lower bound. This isn't the light of a transition within Mo's own d or f shells, which wasn't calculated. In our one test, HSE06 put the emission of C in GaN 0.6 eV too low.", "Where Mo has a partly filled d or f shell, its levels are less sure, since its starting structures and spins come from semilocal functionals, and a hybrid too can misplace such a shell. No run was made at a negative charge, since the search stops where PBEsol shows no level of the defect's own for more electrons, so such a state isn't ruled out. At a charge of +6 the correction for the cell's size is 6.1 eV. It takes the charge as a point, and hasn't been tested here at so high a charge, so what rests on that state is less sure than usual.", "The charge +4 is stable by only 0.09 eV, which is within this method's error, so it may not be stable at all. In the study in r²SCAN, the last hole at a charge of +6 is bound hardly more deeply, if at all, than one that traps itself in the perfect crystal, which gains 0.48 eV with its self-interaction avoided. So it may belong or pass to the host, and that charge may not be stable. HSE06 often makes so wide a gap too narrow, by a few tenths of an eV or, in the widest, by over 2 eV, so levels may lie further from one edge or both than is given, and one just inside the true gap may be missed.", "The functionals r²SCAN, HSE06 and DD-RSH-CAM agree that this defect can turn positive (a donor level), and that it is stable at a charge of +6, +5, +4, +3, +2, +1 and 0. A level counts here however deep it is, and needn't dope the crystal. Further charges may be stable in each. Of the levels that can be compared, (+6/+5) differs most: r²SCAN, HSE06 and DD-RSH-CAM put it 10%, 7% and 19% of the way up their gaps, and differ by 12% of the gap. These results aren't independent: each hybrid starts from r²SCAN's structures and spins and tries no other charge, and r²SCAN takes HSE06's band edges.", "Across a series of dopants between the atoms in this crystal, r²SCAN, HSE06 and DD-RSH-CAM mostly agree on the trend of the levels that all three give as values. Among 8 dopants, 32 pairs of those levels have the same charges and lie at least 5% of the gap apart in some functional, and all three put 27 of these pairs in the same order. That leaves out any level that one of them doesn't settle, on which they may agree less. On whether a dopant can turn positive, negative, both or neither anywhere in the gap, they agree for 7 of the 7 whose stable charges all three give.", "The remaining notes are on the crystal's structure and ground state.", "Only estimates put some other structures of this formula higher, so one may still be lower. They rest partly on a stored DFT result in VASP's r²SCAN+rVV10, shifted by a fit to the scale of our DFT code's r²SCAN, and partly on a structure that a learned potential relaxed, and DFT didn't."]}, "run_times": {"this_property": ["Our DFT code, r²SCAN single point (40 atoms, 3×3×3 k-mesh): 10 s on 4 vCPUs (AMD EPYC).", "Our DFT code, HSE06 single point with band energies (40 atoms, 2×2×2 k-mesh, bands at 2 k-points): 2.6 min on 16 vCPUs (AMD EPYC).", "Our DFT code, r²SCAN single point with band energies (40 atoms, 32 k-points, bands at 4 k-points): 18 s on 4 vCPUs (AMD EPYC).", "Our DFT code, r²SCAN DFPT Γ-point phonons, permittivity and Born charges with their ground state (40 atoms, 3×3×3 k-mesh): 9.3 min on 16 vCPUs (AMD EPYC).", "pydefect, finite-size charge corrections, 44 runs: 2 to 3 s each on 4 vCPUs, summing to 1.7 min.", "Its runs, timed or not, include those on the perfect crystal, and the semilocal search for the defect's structures."]}}